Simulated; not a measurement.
{"material": "amorphous SiO₂/largely crystalline HfO₂ with an oxide layer of 75% Mg and 25% Ca", "family": "dipole layers between amorphous silica and largely crystalline hafnia", "design": {"dopant": "Mg", "codopant": "Ca", "share": 25}, "added_cations_1e14_per_cm2": {"Ca": 1.81, "Mg": 5.44}, "method": "Learned potentials made this structure. NEP89 quenched the two films, and PET-MAD relaxed them, and then, with every mass set to 25 u, melted the middle of the stack at 5000 K, held it at 3200 K for 4.5 ps, cooled it to 1400 K in 9 ps and then to 100 K, and relaxed it. r²SCAN at 500 eV (PAW, Γ point, dipole correction) then relaxed it for up to 12 steps, towards 0.12 eV/Å. Atoms tagged 0 stayed where the potentials put them, and those tagged 2 moved as one body. The undoped stacks' and crystalline oxides' values were calculated beforehand in the DFT code, with the same PAW files. A threshold shift is the vacuum step of a blank, which is the same stack with a layer of HfO₂, less this stack's.", "check_against_measurements": "This method missed its check: for six elements, differences between mean shifts were 0.32 V off, where 0.25 was allowed and predicting no change gives 0.44. That supports a large change's direction, and not its size. The other quantities are unchecked. No measured shift was compared for Ca.", "limits": "There is no silicon channel, gate metal or fixed charge, and the layer was put at the interface by hand. The potentials have no explicit long-range electrostatics. PET-MAD's energies favour large dipoles more than r²SCAN's do, so it probably exaggerates differences between layers. The slab's free faces can set its gap. The melt's height is fixed by an assumed volume for each oxide, which the added thickness mostly repeats.", "note": "This is one small glass. Its step scatters from glass to glass by 0.6 to 1.2 V, depending on the layer, so only the mean of many is a prediction. A state's shares are as the DFT code divides it among the atoms, and another division would give other shares.", "zero_of_the_shifts": "The blank only adds HfO₂ to HfO₂, which should shift nothing, yet its vacuum step lies 0.26 ± 0.05 V from that of the stack with no layer, for an unknown cause. So the zero of these shifts is unsure by about that much, and those from the blank were mostly more negative than the measured ones.", "threshold_shift_of_all_cells_V": {"mean": -0.391, "standard_error": 0.074, "cells": 128, "mean_from_the_stack_with_no_layer": -0.126}, "r2SCAN": {"vacuum_step_hafnia_less_silica_eV": -1.442, "slab_gap_eV": 4.514, "highest_filled_state_shares": {"Si": 0.0, "O": 0.95, "Hf": 0.05, "Ca": 0.0, "Mg": 0.0}, "lowest_empty_state_shares": {"Si": 0.03, "O": 0.53, "Hf": 0.3, "Ca": 0.06, "Mg": 0.07}, "threshold_shift_V": 0.049, "largest_force_left_eV_per_angstrom": 0.04, "dopants": {"Ca": {"effective_coordination_number": 4.76, "oxygen_bond_angstrom": 2.348, "share_of_its_oxygens_on_Si": 0.62, "share_of_its_oxygens_on_Hf": 0.38}, "Mg": {"effective_coordination_number": 4.1, "oxygen_bond_angstrom": 2.014, "share_of_its_oxygens_on_Si": 0.52, "share_of_its_oxygens_on_Hf": 0.57}}, "Si_O_Si_bridges": 44, "oxygens_on_one_Si": 9, "O_O_bonds": 0}, "structure_from_the_learned_potentials": {"cell_angstrom": [10.5, 10.5, 28.0], "elements": "Si O O O O O O O O O Si Si O Si O O O O O Si O O Si Si Si O O Si O O O O O Si Si Si Si O O O Si O Si O O Si O Si O O O O O O O Si Si O O Si O Si Si O O Si O O O O O Si Hf Hf O Hf Hf O O O Hf O Hf O O O O O O O O O O O Hf Hf O O O O O O O O O O O Hf O O O Hf O Hf Hf O Hf O O Hf O Hf Hf O O Hf O O Hf O O Hf Hf O Hf O O O Hf O Hf O O Hf Ca O O O Mg O Mg Mg Ca Mg Mg O O Mg O O", "tags": "0100100000001111101000011001101000111101010101101010101100100110000111101112121222122222222111221122211212211212121112121222111221112121111212211111111111111111", "positions_angstrom": [[1.001, 0.464, 6.297], [0.527, 9.349, 10.178], [0.733, 9.462, 5.67], [10.414, 1.648, 5.955], [3.126, 7.534, 13.961], [9.079, 9.995, 8.634], [3.467, 5.588, 7.509], [7.79, 6.24, 5.309], [2.524, 7.428, 5.684], [0.857, 7.606, 7.622], [3.625, 1.691, 6.76], [9.263, 5.832, 5.892], [8.747, 2.504, 13.475], [5.074, 8.179, 10.824], [0.957, 0.113, 12.463], [7.216, 4.597, 12.502], [8.522, 6.811, 11.366], [1.061, 4.887, 7.858], [0.706, 2.661, 13.223], [0.24, 6.236, 8.252], [2.949, 3.075, 7.247], [9.174, 3.035, 7.988], [0.988, 7.881, 6.019], [9.292, 5.559, 10.708], [3.428, 4.361, 11.178], [4.939, 6.402, 5.361], [7.831, 2.153, 5.931], [9.919, 3.666, 13.258], [0.034, 6.207, 9.853], [4.55, 7.909, 7.441], [4.704, 1.489, 10.369], [6.599, 3.22, 7.988], [0.977, 0.293, 7.903], [2.572, 4.368, 8.121], [6.42, 3.713, 11.456], [0.002, 0.078, 9.2], [2.645, 7.134, 12.488], [7.628, 9.092, 10.501], [10.41, 6.859, 5.299], [6.089, 8.307, 12.113], [3.802, 6.824, 6.476], [7.248, 2.797, 10.378], [9.294, 2.764, 6.365], [8.309, 4.829, 9.64], [5.089, 1.95, 6.093], [7.886, 8.219, 11.938], [2.739, 4.195, 9.723], [7.906, 3.385, 8.966], [3.15, 2.836, 11.873], [3.947, 0.714, 7.994], [9.321, 9.261, 12.376], [9.305, 6.053, 7.516], [10.492, 1.414, 10.073], [6.349, 5.993, 7.471], [2.722, 5.496, 12.098], [4.435, 1.714, 11.941], [7.565, 9.588, 8.965], [6.233, 4.165, 5.534], [3.65, 7.738, 11.388], [6.339, 5.727, 5.864], [6.504, 0.295, 8.739], [4.954, 0.378, 9.212], [0.41, 9.217, 11.78], [2.498, 0.951, 5.849], [7.126, 8.416, 7.946], [6.422, 2.822, 6.402], [9.533, 4.225, 5.639], [9.898, 4.471, 11.79], [5.651, 7.108, 9.752], [5.036, 4.451, 10.958], [4.677, 9.488, 9.96], [5.906, 7.376, 8.176], [1.545, 3.026, 18.49], [8.863, 2.938, 18.466], [0.111, 1.776, 17.969], [8.692, 6.88, 22.272], [5.264, 7.794, 18.573], [1.689, 8.134, 20.688], [5.159, 6.465, 16.973], [1.692, 0.16, 20.883], [3.441, 9.546, 21.172], [5.191, 8.134, 20.69], [6.887, 5.216, 17.015], [10.444, 5.73, 22.696], [3.441, 2.923, 22.643], [8.692, 5.408, 20.886], [10.441, 8.17, 22.645], [5.19, 2.884, 20.686], [6.937, 2.922, 22.642], [6.941, 8.172, 22.647], [3.443, 0.483, 22.696], [3.071, 1.694, 18.127], [2.028, 6.83, 16.743], [6.854, 4.63, 15.156], [3.442, 4.295, 21.171], [10.441, 9.545, 21.174], [10.457, 4.079, 19.168], [5.174, 9.087, 17.02], [10.442, 2.922, 22.641], [6.94, 0.483, 22.701], [1.692, 2.885, 20.686], [6.931, 9.271, 18.993], [9.821, 4.829, 14.404], [3.442, 5.732, 22.699], [3.405, 4.105, 19.031], [8.69, 8.134, 20.69], [5.193, 0.159, 20.882], [6.943, 10.325, 17.127], [5.37, 1.105, 17.443], [5.19, 5.409, 20.883], [3.425, 6.779, 18.875], [6.941, 9.545, 21.176], [8.072, 1.376, 17.547], [1.693, 6.88, 22.27], [4.99, 2.77, 18.487], [8.883, 4.399, 17.117], [8.915, 8.646, 15.098], [8.69, 0.158, 20.887], [1.609, 4.325, 16.927], [5.192, 1.63, 22.27], [7.062, 6.682, 18.65], [8.691, 1.63, 22.272], [5.191, 6.88, 22.272], [6.94, 5.733, 22.696], [3.479, 9.288, 19.039], [3.573, 10.389, 17.325], [7.12, 9.88, 15.174], [10.442, 0.483, 22.697], [1.692, 1.632, 22.27], [8.376, 6.722, 16.192], [10.414, 9.207, 19.106], [1.626, 7.985, 18.547], [6.94, 4.296, 21.171], [8.766, 9.19, 17.105], [10.442, 4.296, 21.171], [10.39, 6.772, 18.187], [6.873, 3.784, 18.811], [4.953, 3.997, 16.981], [8.729, 7.863, 18.614], [1.694, 5.41, 20.88], [10.391, 5.802, 16.313], [3.437, 8.173, 22.642], [8.69, 2.884, 20.688], [3.414, 5.45, 17.375], [5.033, 9.126, 14.215], [5.76, 2.533, 12.51], [0.102, 7.492, 15.177], [1.634, 9.47, 17.187], [9.711, 0.768, 13.447], [10.132, 10.322, 15.094], [1.159, 1.957, 11.433], [7.952, 5.792, 14.014], [2.169, 1.011, 14.155], [10.34, 10.472, 17.264], [7.008, 3.17, 13.981], [3.25, 10.076, 15.375], [1.172, 7.845, 12.239], [1.942, 8.308, 15.391], [7.891, 7.706, 13.584], [4.056, 0.549, 12.921]]}, "structure_after_r2SCAN": {"cell_angstrom": [10.5, 10.5, 28.0], "elements": "Si O O O O O O O O O Si Si O Si O O O O O Si O O Si Si Si O O Si O O O O O Si Si Si Si O O O Si O Si O O Si O Si O O O O O O O Si Si O O Si O Si Si O O Si O O O O O Si Hf Hf O Hf Hf O O O Hf O Hf O O O O O O O O O O O Hf Hf O O O O O O O O O O O Hf O O O Hf O Hf Hf O Hf O O Hf O Hf Hf O O Hf O O Hf O O Hf Hf O Hf O O O Hf O Hf O O Hf Ca O O O Mg O Mg Mg Ca Mg Mg O O Mg O O", "tags": "0100100000001111101000011001101000111101010101101010101100100110000111101112121222122222222111221122211212211212121112121222111221112121111212211111111111111111", "positions_angstrom": [[1.001, 0.464, 6.297], [0.508, 9.32, 10.164], [0.733, 9.462, 5.67], [10.414, 1.648, 5.955], [3.028, 7.392, 13.917], [9.079, 9.995, 8.634], [3.467, 5.588, 7.509], [7.79, 6.24, 5.309], [2.524, 7.428, 5.684], [0.857, 7.606, 7.622], [3.625, 1.691, 6.76], [9.263, 5.832, 5.892], [8.706, 2.369, 13.342], [5.0, 8.15, 10.785], [0.898, 0.047, 12.459], [7.22, 4.516, 12.471], [8.461, 6.795, 11.253], [1.061, 4.887, 7.858], [0.673, 2.651, 13.173], [0.24, 6.236, 8.252], [2.949, 3.075, 7.247], [9.174, 3.035, 7.988], [0.988, 7.881, 6.019], [9.267, 5.541, 10.67], [3.417, 4.295, 11.161], [4.939, 6.402, 5.361], [7.831, 2.153, 5.931], [9.831, 3.575, 13.156], [0.031, 6.192, 9.85], [4.55, 7.909, 7.441], [4.688, 1.457, 10.35], [6.599, 3.22, 7.988], [0.977, 0.293, 7.903], [2.572, 4.368, 8.121], [6.406, 3.648, 11.436], [-0.001, 0.06, 9.192], [2.573, 7.05, 12.428], [7.582, 9.11, 10.502], [10.41, 6.859, 5.299], [6.014, 8.279, 12.061], [3.802, 6.824, 6.476], [7.258, 2.759, 10.358], [9.294, 2.764, 6.365], [8.276, 4.832, 9.603], [5.089, 1.95, 6.093], [7.802, 8.156, 11.881], [2.739, 4.14, 9.708], [7.906, 3.385, 8.966], [3.139, 2.779, 11.866], [3.947, 0.714, 7.994], [9.266, 9.168, 12.355], [9.305, 6.053, 7.516], [10.469, 1.392, 10.063], [6.349, 5.993, 7.471], [2.675, 5.426, 12.048], [4.419, 1.656, 11.917], [7.565, 9.588, 8.965], [6.233, 4.165, 5.534], [3.574, 7.704, 11.349], [6.339, 5.727, 5.864], [6.504, 0.295, 8.739], [4.951, 0.355, 9.196], [0.355, 9.155, 11.76], [2.498, 0.951, 5.849], [7.126, 8.416, 7.946], [6.422, 2.822, 6.402], [9.533, 4.225, 5.639], [9.862, 4.427, 11.725], [5.612, 7.079, 9.737], [5.022, 4.4, 10.962], [4.631, 9.461, 9.919], [5.906, 7.376, 8.176], [1.259, 2.765, 18.324], [8.585, 2.695, 18.3], [-0.192, 1.517, 17.845], [8.412, 6.571, 22.1], [4.988, 7.549, 18.393], [1.408, 7.825, 20.516], [4.885, 6.209, 16.824], [1.411, -0.149, 20.71], [3.16, 9.237, 21.0], [4.91, 7.825, 20.518], [6.613, 4.966, 16.922], [10.164, 5.421, 22.524], [3.16, 2.614, 22.471], [8.411, 5.099, 20.714], [10.161, 7.861, 22.472], [4.909, 2.575, 20.514], [6.656, 2.613, 22.47], [6.66, 7.864, 22.475], [3.162, 0.174, 22.524], [2.782, 1.456, 17.892], [1.762, 6.567, 16.58], [6.62, 4.476, 15.047], [3.161, 3.986, 20.999], [10.161, 9.236, 21.002], [10.188, 3.825, 18.996], [4.921, 8.836, 16.813], [10.161, 2.613, 22.469], [6.66, 0.174, 22.529], [1.411, 2.576, 20.514], [6.657, 9.006, 18.823], [9.63, 4.683, 14.336], [3.161, 5.424, 22.527], [3.122, 3.832, 18.858], [8.41, 7.826, 20.518], [4.912, -0.15, 20.71], [6.699, 10.102, 16.984], [5.098, 0.82, 17.378], [4.91, 5.1, 20.711], [3.152, 6.497, 18.714], [6.66, 9.236, 21.004], [7.741, 1.227, 17.297], [1.412, 6.571, 22.098], [4.706, 2.515, 18.327], [8.61, 4.177, 16.985], [8.748, 8.517, 14.989], [8.41, -0.151, 20.715], [1.338, 4.063, 16.757], [4.911, 1.321, 22.098], [6.783, 6.434, 18.502], [8.41, 1.322, 22.099], [4.91, 6.571, 22.1], [6.659, 5.424, 22.524], [3.23, 9.005, 18.874], [3.323, 10.138, 17.179], [6.907, 9.719, 15.038], [10.161, 0.174, 22.525], [1.412, 1.323, 22.098], [8.161, 6.548, 16.114], [10.155, 8.935, 18.939], [1.367, 7.704, 18.391], [6.659, 3.987, 20.999], [8.522, 9.012, 16.987], [10.162, 3.987, 20.999], [10.142, 6.511, 18.079], [6.583, 3.536, 18.672], [4.688, 3.721, 16.808], [8.46, 7.6, 18.42], [1.413, 5.101, 20.708], [10.181, 5.595, 16.197], [3.157, 7.864, 22.47], [8.41, 2.575, 20.516], [3.15, 5.189, 17.209], [4.845, 9.001, 14.144], [5.748, 2.452, 12.473], [-0.118, 7.318, 15.078], [1.405, 9.193, 17.042], [9.627, 0.632, 13.383], [9.94, 10.166, 15.032], [1.137, 1.924, 11.409], [7.771, 5.685, 14.018], [2.148, 1.044, 14.093], [10.148, 10.214, 17.145], [6.992, 3.011, 13.943], [2.993, 9.935, 15.233], [1.105, 7.773, 12.206], [1.715, 8.134, 15.245], [7.774, 7.567, 13.484], [4.01, 0.49, 12.885]]}, "run_times": ["melt and quench of 2 cells with the learned potential PET-MAD, 64 runs (160 atoms): 2,763 to 6,867 s each on 4 vCPUs (AMD EPYC).", "r²SCAN relaxation, 128 runs (160 atoms): 96 to 1,149 s each on 16 vCPUs (AMD EPYC, Intel Xeon).", "HSE06 single point, 4 runs (160 atoms): 396 to 776 s each on 16 vCPUs (AMD EPYC, Intel Xeon)."]}